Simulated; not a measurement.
{"material": "A free film of rutile (P4₂/mnm) GeO2 with (110) faces, 6 layers of cations thick, in a 2×1 cell, at its crystal's own lattice, bare, doped with 1 × (2 La for Ge and 1 O vacancy) in the cell", "series": ["A free film of rutile (P4₂/mnm) GeO2 with (110) faces, 6 layers of cations thick, in a 2×1 cell, at its crystal's own lattice, bare, doped with 1 × (a dopant's neutral group) in the cell. What changes is the dopant.", "A free film of a compound in the phase rutile (P4₂/mnm) with (110) faces, 6 layers of cations thick, in a 2×1 cell, at its crystal's own lattice, bare, doped with 1 × (2 La for the host's cation and 1 O vacancy) in the cell. What changes is the compound."], "method": "Plane-wave PAW DFT in VASP 6.6.1, with static nuclei and a 600 eV cutoff, on a neutral periodic film of Ge22La2O47 with 14 Å of vacuum and a dipole correction. It was cut from the crystal's r²SCAN+rVV10 structure (indexed on a cell of 4.404, 4.404 and 2.875 Å at 90.0°, 90.0° and 90.0°), with a face of 5.749 × 6.228 Å at 90.0°. Energies are on a 3×3 k-mesh. Levels are on a 3×4 one with Γ, which can miss a band's edge, and so are HSE06's energies, as differences from r²SCAN+rVV10's. One-shot HSE06 is HSE06's energy and levels on r²SCAN+rVV10's orbitals, without self-consistency. There is no vibrational energy, substrate or electrode. The cell has 24 cation sites, 4 in each layer, so the dopants aren't dilute. At each depth the learned potential PET-MAD, with an electrostatic term of ours, searched their sites and surroundings, from the undoped film's r²SCAN+rVV10 structure. The dopants stay in the named layers of cations, or for an anion beside them, and anything that only balances their charge may lie about a layer further. The middle is only 2 layers under a face's, so it isn't the bulk. It is both central layers, which dopants may share, so the sign of the vacuum's step there can depend on which the search took. r²SCAN+rVV10 relaxed the lowest few, with every atom free and steps from PET-MAD, and the other functionals' values are single points on the lowest that keeps the phase, or failing that the lowest. For the solution energy the undoped film takes up 2 cations of hexagonal La2O3 and gives off 2 cations of rutile GeO2. By our own mark, a doped film keeps its phase if the bonds of the half of its cations that lie furthest from the dopants are, as vectors, within 0.16 Å of the undoped film's on average.", "known_errors": ["r²SCAN+rVV10's segregation energies, against 4 estimated from annealed surfaces (Y in ZrO2 and Al2O3, Ca in MgO and Mg in Al2O3): 143% off on average (our mark is 50%), and 3 are too large in size; 4 of 4 have the right sign. This missed our marks. Their trends across dopants, and the solution energies, are unchecked.", "The crystals' ionisation energies in HSE06, one-shot or self-consistent, against 9 from photoemission on oxides and GaN: 7% off on average (our mark is 10%), and 3 are too large in size; the changes between them are 71% off (mark 50%), and 24 of 27 go the right way. This missed our marks.", "A search with twice the effort, from another seed, found a lower form, by over 0.05 eV a cell, in 3 of 35 of the dopants' depths that keep their phase. The largest gain was 1.05 eV a cell, or 70% of their mean solution energy.", "In PBEsol, Quantum ESPRESSO's energies for each area differ from VASP's by 1.1% on average, in 82 of our bare films.", "On average over the 15 of our bare GeO2 films that had both, one-shot HSE06 differs from self-consistent HSE06 by 0.5% in the energy for each area, +0.01 eV (+0.1%) in the ionisation energy and -0.02 eV (-0.6%) in the gap.", "A dopant's own empty level may be further off. One-shot gaps are wider than self-consistent ones by 10% in TiO2, 32% in CeO2, and within 5% of them in our other compounds that had both.", "A doped film often has several nearly tied forms, and which is lowest can change the vacuum's step by 1 eV, or as much as its whole size."], "doubts": ["Some of these results are doubtful; see the notes after them."], "thickness_at_the_crystal's_density_nm": 1.87, "segregation_energy_eV_per_La": {"about": "The film's energy with the dopants there, over that with them in its middle.", "in the top layer": {"r²SCAN+rVV10": -1.116, "r²SCAN": -0.905, "PBEsol": -0.737, "LDA": -1.028, "one-shot HSE06": -0.798, "methods_agree_on_the_sign": "yes"}, "in the second layer": {"r²SCAN+rVV10": -0.058, "r²SCAN": -0.05, "PBEsol": 0.002, "LDA": 0.118, "one-shot HSE06": -0.168, "methods_agree_on_the_sign": "no"}}, "about_the_edges": "Against the vacuum beside each face. The film's own edges are its last filled and first empty levels, wherever in the film they lie.", "the_undoped_film's_own_edges_eV": {"r²SCAN+rVV10": {"top": {"ionisation_energy": 8.2, "electron_affinity": 6.05}, "bottom": {"ionisation_energy": 8.2, "electron_affinity": 6.05}, "gap": 2.15}, "one-shot HSE06": {"top": {"ionisation_energy": 9.08, "electron_affinity": 5.75}, "bottom": {"ionisation_energy": 9.08, "electron_affinity": 5.74}, "gap": 3.34}}, "about_the_sites": "Coordinations are Hoppe's effective ones, with their weighted bond lengths, and charges are Bader's. A vacancy's place is the undoped film's O site that is left over when the others are paired with the doped film's anions. Those often move so that two or more sites share the vacancy, and another of them, a few Å away, could then as well have been given.", "with_the_dopants": {"in the top layer": {"search": "PET-MAD relaxed 1046 starts, of which 0 left the phase, and r²SCAN+rVV10 relaxed 2. Of PET-MAD's starts, 3 came from the forms that like dopants or hosts take. The others ended +0.48 eV from this one.", "r²SCAN+rVV10_change_in_the_bonds_far_from_them_A": 0.01, "that_change_in_each_layer_from_the_top_A": [1.39, 0.1, 0.03, 0.01, 0.01, 0.0], "solution_energy_eV_per_La": {"r²SCAN+rVV10": -0.284, "r²SCAN": -0.36, "PBEsol": -0.223, "LDA": -0.073, "one-shot HSE06": -0.512, "methods_agree_on_the_sign": "yes"}, "change_from_the_undoped_film_in_the_top's_vacuum_over_the_bottom's_eV": {"r²SCAN+rVV10": -3.55, "r²SCAN": -3.56, "PBEsol": -3.34, "LDA": -3.34}, "the_film's_own_edges_eV": {"r²SCAN+rVV10": {"top": {"ionisation_energy": 4.64, "electron_affinity": 2.42}, "bottom": {"ionisation_energy": 8.19, "electron_affinity": 5.97}, "gap": 2.22}, "one-shot HSE06": {"top": {"ionisation_energy": 5.51, "electron_affinity": 2.11}, "bottom": {"ionisation_energy": 9.07, "electron_affinity": 5.67}, "gap": 3.4}}, "r²SCAN+rVV10_sites": [{"what": "La", "depth_under_the_top_layer_A": 1.19, "coordination": 7.1, "bond_A": 2.495, "bader_charge_e": 2.23}, {"what": "La", "depth_under_the_top_layer_A": -1.35, "distances_to_those_before_A": [3.7], "coordination": 3.9, "bond_A": 2.297, "bader_charge_e": 2.18}, {"what": "O vacancy", "depth_under_the_top_layer_A": 0.58, "distances_to_those_before_A": [0.68, 3.16]}]}, "in the second layer": {"search": "PET-MAD relaxed 933 starts, of which 0 left the phase, and r²SCAN+rVV10 relaxed 5. Of PET-MAD's starts, 3 came from the forms that like dopants or hosts take. The others ended +0.29, +0.32, +0.35 and +0.42 eV from this one.", "r²SCAN+rVV10_change_in_the_bonds_far_from_them_A": 0.01, "that_change_in_each_layer_from_the_top_A": [1.03, 1.2, 0.07, 0.02, 0.01, 0.0], "solution_energy_eV_per_La": {"r²SCAN+rVV10": 0.773, "r²SCAN": 0.496, "PBEsol": 0.516, "LDA": 1.073, "one-shot HSE06": 0.118, "methods_agree_on_the_sign": "yes"}, "change_from_the_undoped_film_in_the_top's_vacuum_over_the_bottom's_eV": {"r²SCAN+rVV10": -1.6, "r²SCAN": -1.6, "PBEsol": -1.48, "LDA": -1.49}, "the_film's_own_edges_eV": {"r²SCAN+rVV10": {"top": {"ionisation_energy": 6.59, "electron_affinity": 4.88}, "bottom": {"ionisation_energy": 8.19, "electron_affinity": 6.48}, "gap": 1.7}, "one-shot HSE06": {"top": {"ionisation_energy": 7.49, "electron_affinity": 4.52}, "bottom": {"ionisation_energy": 9.07, "electron_affinity": 6.1}, "gap": 2.97}}, "r²SCAN+rVV10_sites": [{"what": "La", "depth_under_the_top_layer_A": 2.5, "coordination": 7.3, "bond_A": 2.55, "bader_charge_e": 2.3}, {"what": "La", "depth_under_the_top_layer_A": 5.48, "distances_to_those_before_A": [3.93], "coordination": 7.4, "bond_A": 2.477, "bader_charge_e": 2.23}, {"what": "O vacancy", "depth_under_the_top_layer_A": 4.63, "distances_to_those_before_A": [3.4, 0.98]}]}, "in the middle": {"search": "PET-MAD relaxed 941 starts, of which 25 left the phase, and r²SCAN+rVV10 relaxed 4. Of PET-MAD's starts, 3 came from the forms that like dopants or hosts take. The others ended +0.82, +0.98 and +1.05 eV from this one.", "r²SCAN+rVV10_change_in_the_bonds_far_from_them_A": 0.02, "that_change_in_each_layer_from_the_top_A": [0.0, 0.01, 0.07, 1.22, 0.24, 0.04], "solution_energy_eV_per_La": {"r²SCAN+rVV10": 0.831, "r²SCAN": 0.545, "PBEsol": 0.514, "LDA": 0.955, "one-shot HSE06": 0.286, "methods_agree_on_the_sign": "yes"}, "change_from_the_undoped_film_in_the_top's_vacuum_over_the_bottom's_eV": {"r²SCAN+rVV10": 1.75, "r²SCAN": 1.76, "PBEsol": 1.64, "LDA": 1.64}, "the_film's_own_edges_eV": {"r²SCAN+rVV10": {"top": {"ionisation_energy": 8.2, "electron_affinity": 7.6}, "bottom": {"ionisation_energy": 6.44, "electron_affinity": 5.84}, "gap": 0.6}, "one-shot HSE06": {"top": {"ionisation_energy": 9.07, "electron_affinity": 7.29}, "bottom": {"ionisation_energy": 7.31, "electron_affinity": 5.53}, "gap": 1.78}}, "r²SCAN+rVV10_sites": [{"what": "La", "depth_under_the_top_layer_A": 11.61, "coordination": 5.7, "bond_A": 2.432, "bader_charge_e": 2.24}, {"what": "La", "depth_under_the_top_layer_A": 9.02, "distances_to_those_before_A": [3.7], "coordination": 7.0, "bond_A": 2.491, "bader_charge_e": 2.22}, {"what": "O vacancy", "depth_under_the_top_layer_A": 11.46, "distances_to_those_before_A": [2.86, 3.66]}]}}, "r²SCAN+rVV10_structure_with_the_dopants_in_the_top_layer": {"cell_A": [[5.749, 0.0, 0.0], [0.0, 6.228, 0.0], [0.0, 0.0, 34.0]], "fractional_positions": {"O": "0.9355 0.3314 0.7945; 0.1841 0.9583 0.7496; 0.2837 0.4194 0.7407; 0.8054 0.2403 0.7242; 0.6975 0.7811 0.7219; 0.4768 0.0262 0.6665; 0.9861 0.0021 0.6653; 0.9914 0.5244 0.6455; 0.4778 0.5239 0.6454; 0.2362 0.8255 0.6116; 0.7353 0.2157 0.6106; 0.7316 0.8273 0.6093; 0.2323 0.2109 0.6090; 0.9814 0.5202 0.5733; 0.4866 0.5174 0.5732; 0.4837 0.0180 0.5538; 0.9840 0.0162 0.5538; 0.2335 0.3225 0.5178; 0.2341 0.7121 0.5176; 0.7342 0.3218 0.5175; 0.7336 0.7123 0.5173; 0.9841 0.0172 0.4827; 0.4837 0.0175 0.4826; 0.4838 0.5164 0.4614; 0.9841 0.5166 0.4613; 0.7340 0.8229 0.4265; 0.2340 0.8229 0.4265; 0.7341 0.2103 0.4264; 0.2340 0.2103 0.4264; 0.4841 0.5168 0.3898; 0.9840 0.5168 0.3898; 0.9841 0.0163 0.3711; 0.4841 0.0163 0.3711; 0.2342 0.3197 0.3345; 0.7342 0.3197 0.3345; 0.2342 0.7131 0.3344; 0.7342 0.7131 0.3344; 0.4842 0.0166 0.3002; 0.9842 0.0166 0.3002; 0.4843 0.5159 0.2775; 0.9843 0.5159 0.2775; 0.2343 0.8303 0.2390; 0.7343 0.8303 0.2390; 0.7343 0.2018 0.2388; 0.2343 0.2018 0.2388; 0.4843 0.5165 0.2055; 0.9843 0.5165 0.2055", "La": "0.6432 0.5165 0.7657; 0.2338 0.7257 0.6911", "Ge": "0.0810 0.2152 0.7542; 0.7334 0.0178 0.6934; 0.7340 0.5228 0.6117; 0.4844 0.0236 0.6095; 0.9830 0.0192 0.6092; 0.2343 0.5110 0.6077; 0.7337 0.0168 0.5181; 0.2340 0.0172 0.5180; 0.4844 0.5169 0.5175; 0.9833 0.5174 0.5175; 0.9840 0.0165 0.4272; 0.4840 0.0166 0.4272; 0.7340 0.5165 0.4254; 0.2340 0.5165 0.4253; 0.2341 0.0164 0.3367; 0.7341 0.0164 0.3367; 0.9842 0.5164 0.3322; 0.4842 0.5164 0.3322; 0.4843 0.0161 0.2472; 0.9843 0.0161 0.2472; 0.7343 0.5161 0.2370; 0.2343 0.5161 0.2370"}}, "notes_on_the_results": {"doubts": ["PET-MAD hasn't shown that the film with the dopants in the second layer returns to its phase with the host's own atoms put back, so its values may include a lasting rearrangement of the host.", "PET-MAD hasn't shown that the film with the dopants in the middle returns to its phase with the host's own atoms put back, so its values may include a lasting rearrangement of the host.", "With the dopants in the second layer, the film is 2.0 Å thicker than undoped, so the values that count from there include that swelling, and needn't hold for dilute dopants.", "With the dopants in the middle, the film is 2.1 Å thicker than undoped, so the values that count from there include that swelling, and needn't hold for dilute dopants."]}, "run_times": ["a crystal's r²SCAN+rVV10 relaxation in VASP, with steps from PET-MAD (6 atoms): 347 s on 16 vCPUs (AMD EPYC).", "a search of the faces with the learned potential PET-MAD, 4 runs (36 to 72 atoms): 103 to 192 s each on 16 vCPUs (AMD EPYC, Intel Xeon).", "a film's r²SCAN+rVV10 relaxation in VASP, with steps from PET-MAD (36 atoms): 1,713 s on 16 vCPUs (AMD EPYC).", "a film's r²SCAN+rVV10 relaxation in VASP, with steps from PET-MAD, 17 runs (71 to 72 atoms): 1,726 to 8,803 s each on 32 vCPUs (AMD EPYC, Intel Xeon).", "a search of the dopants' sites with the learned potential PET-MAD, 12 runs (71 atoms): 327 to 1,948 s each on 32 vCPUs (AMD EPYC, Intel Xeon).", "a search of the dopants' sites with the learned potential PET-MAD, 4 runs (71 atoms): 23 to 278 s each on 8 vCPUs (AMD EPYC, Intel Xeon).", "a film's single points in VASP, in r²SCAN+rVV10, r²SCAN, PBEsol and the LDA, with Bader's charges by critic2, 4 runs (71 to 72 atoms): 2,282 to 3,201 s each on 32 vCPUs (AMD EPYC, Intel Xeon).", "a film's one-shot HSE06 single point in VASP, after one in r²SCAN+rVV10, 4 runs (71 to 72 atoms): 2,948 to 4,520 s each on 32 vCPUs (AMD EPYC, Intel Xeon).", "a crystal's single points in VASP, in r²SCAN+rVV10, r²SCAN, PBEsol and the LDA, with Bader's charges by critic2, 2 runs (5 to 12 atoms): 349 to 456 s each on 8 vCPUs (AMD EPYC).", "a crystal's one-shot HSE06 single point in VASP, after one in r²SCAN+rVV10, 2 runs (6 to 12 atoms): 287 to 627 s each on 16 vCPUs (AMD EPYC, Intel Xeon).", "a crystal's r²SCAN+rVV10 relaxation in VASP, with steps from PET-MAD (5 atoms): 455 s on 8 vCPUs (AMD EPYC).", "a crystal's one-shot HSE06 single point in VASP, after one in r²SCAN+rVV10 (5 atoms): 359 s on 8 vCPUs (AMD EPYC).", "a crystal's single points in VASP, in r²SCAN+rVV10, r²SCAN, PBEsol and the LDA, with Bader's charges by critic2 (6 atoms): 267 s on 16 vCPUs (AMD EPYC).", "a film's r²SCAN+rVV10 single point in VASP, as a triplet (71 atoms): 5,177 s on 32 vCPUs (AMD EPYC)."]}